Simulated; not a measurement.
{"formula": "KInTi2O6", "space_group": "C2/c", "property": "spin–orbit splittings at the band edges", "method": {"name": "r²SCAN with spin–orbit coupling", "program": "dft", "known_error": "In our tests on 11 semiconductors with no atom heavier than tellurium, r²SCAN's split-off energies were typically 5% under the measured ones (in Carrier and Wei, arXiv:cond-mat/0403409), while its gaps are usually too narrow, and its spin splittings have had only one test against measurement (Sakano et al., arXiv:1205.3005)."}, "notes": ["The bands, and so the gap, were made self-consistent with spin–orbit coupling, with no atom moved.", "The crystal has an inversion, which with time reversal keeps every level twofold, so no band's spins are split.", "Coordinates of k are in the reciprocal axes of the conventional cell.", "The remaining notes are on the crystal's structure and ground state.", "In a wide-gap oxide of Ti, V, Nb, Ta, Mo or W, the gap in r²SCAN is typically 0 to 15% below the measured edge of absorption, by our tests."], "values": {"r²SCAN_gap_without_the_coupling_eV": 4.25, "r²SCAN_gap_with_the_coupling_eV": 4.25, "valence_top_at": "near k = (0.83, 0, 0)", "conduction_bottom_at": "near k = (0, 0.63, 0.01)", "valence_spin_splitting_meV": 0, "valence_spin_splitting_coefficient_α_eV_Å": 0, "conduction_spin_splitting_meV": 0, "conduction_spin_splitting_coefficient_α_eV_Å": 0}, "structure": {"cell": {"a": 10.581, "b": 9.675, "c": 5.858, "beta": 106}, "sites": [["K", "4e", 0, 0.1901, 0.25], ["In", "4e", 0, 0.5894, 0.25], ["Ti", "8f", 0.2127, 0.0936, 0.8023], ["O", "8f", 0.1072, 0.4235, 0.1249], ["O", "8f", 0.1501, 0.0086, 0.0301], ["O", "8f", 0.1474, 0.2615, 0.7347]], "relaxed_in": "r²SCAN", "starting_structure": "a calculated one from the Open Quantum Materials Database"}, "ground_state": {"method": "r²SCAN", "program": "dft", "energy_above_hull_meV_per_atom": 31, "magnetic_order": "none"}, "notes_on_the_results": {"notes": ["Without the coupling, neither edge is a threefold level that lies clear of the other bands, so no split-off energy is given."]}, "run_times": {"this_property": ["r²SCAN+SOC single point with band energies (20 atoms, 36 k-points, with a search for the band edges over many further k-points): 30 s on 16 vCPUs (Intel Xeon)."]}}